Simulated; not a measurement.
{"formula": "Rb2NpO4(O2)", "space_group": "Immm", "property": "effective masses", "method": {"name": "r²SCAN without spin–orbit coupling or phonons, as the bare bands' conductivity masses, averaged over each edge's carriers at 300 K", "program": "The DFT code and BoltzTraP2 26.3.1"}, "notes": ["A carrier's mass is the harmonic mean over directions.", "The distance to the next band is the least at one k-point, among the states within 0.1 eV of the edge.", "The masses are averaged over magnetic domains.", "The moments are held in their order, which a real crystal may have lost at 300 K. Another order, even of nearly the same energy, can halve or double a heavy mass.", "Values are capped at 50 mₑ. A heavier mass is only rough, and the interpolation's noise can make it far too light.", "In reality an actinide's 5f bands are much changed by spin–orbit coupling and by correlation, which are left out, so the figures for any edge that is made of them are only a rough guide.", "The remaining notes are on the crystal's structure and ground state.", "Where the moments lie on non-metals, the gap in r²SCAN can be far narrower than a hybrid functional's.", "With spin–orbit coupling a gap in r²SCAN is usually too narrow, so it needn't be nearer the real one than the gap without.", "r²SCAN can choose the wrong magnetic order, or give one to a crystal that really has none."], "caution": "Some of these results are doubtful; see the notes after them.", "structure": {"cell": {"a": 4.961, "b": 5.992, "c": 11.702}, "sites": [["Rb", "4i", 0, 0, 0.3348], ["Np", "2a", 0, 0, 0], ["O", "4h", 0, 0.3892, 0.5], ["O", "8l", 0, 0.2142, 0.1171]], "relaxed_in": "r²SCAN", "starting_structure": "a calculated one from the Alexandria database"}, "values": {"electron_mass_mₑ": "over 50", "electron_masses_by_direction_mₑ": {"along b": "over 50", "along a": "over 50", "along c": "over 50"}, "electron_density_of_states_mass_mₑ": 30, "effective_density_of_conduction_states_at_300_K_per_cm3": 4.1e+21, "distance_to_the_next_conduction_band_of_its_spin_eV": 0.63, "hole_mass_mₑ": 20, "hole_masses_by_direction_mₑ": {"along b": 12, "along a": 16, "along c": "over 50"}, "hole_density_of_states_mass_mₑ": 14, "effective_density_of_valence_states_at_300_K_per_cm3": 1.3e+21, "distance_to_the_next_valence_band_of_its_spin_eV": 0.2}, "ground_state": {"method": "r²SCAN", "program": "dft", "energy_above_hull_meV_per_atom": 97, "magnetic_order": "antiferromagnetic"}, "notes_on_the_results": {"notes": ["Electrons: 290 mₑ along b, 340 along a and 860 along c, with a harmonic mean of 400. Their density-of-states mass, with all bands and valleys, is 29.7 mₑ. At the edge's own wavevector, the next band of its spin lies 0.66 eV higher. Among the states within 0.1 eV of the edge, that vertical distance falls to about 0.63 eV.", "Holes: 12.2 mₑ along b, 15.7 along a and 130 along c, with a harmonic mean of 19.6. Their density-of-states mass, with all bands and valleys, is 13.9 mₑ. At the edge's own wavevector, the next band of its spin lies 0.30 eV lower. Among the states within 0.1 eV of the edge, that vertical distance falls to about 0.20 eV.", "The gap of these bands, 0.89 eV, is well under HSE06's, 2.59, so their edges may be other states than the real ones, or have other shapes.", "The magnetic cell is twice as large as the crystal's primitive cell. That folds the bands, so the next band can be the same one, brought from another wavevector."], "on_the_method": {"known_error": "We have no test on magnets or on bands as narrow as its electrons' and holes', whose masses depend strongly on the functional, and whose real carriers often hop as small polarons."}}, "run_times": {"this_property": ["r²SCAN single point with band energies, 5 runs (18 atoms, 128 k-points, spin-polarised): from 53 s (bands at 2 k-points) to 2.3 min (bands at 320 k-points) on 16 vCPUs (Intel Xeon), summing to 7.2 min.", "BoltzTraP2, band interpolation and Boltzmann transport (18 atoms, 10 bands, 88 irreducible k-points): 6 s on 4 vCPUs (AMD EPYC).", "Together these used 1.9 vCPU-hours."]}}